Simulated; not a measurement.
{"formula": "La3Mn4Sn4", "space_group": "Immm", "property": "vacancy", "of": {"defect": "Sn vacancy", "site": ["Sn", "4h", 0, 0.1954, 0.5], "charge": 0}, "method": {"name": "r²SCAN supercell, relaxed in a fixed cell", "program": "dft", "known_error": "In 25 pure metals the vacancy's energy was 0.3 eV from the measured one on average and up to 1.1 eV off; no alloy or metallic compound was checked, and of magnetic compounds only two oxides, whose O vacancies were 0.3 and 0.9 eV too high."}, "notes": ["It is in an antiferromagnetic supercell of 55 atoms that repeats every 11.1 Å.", "In the compound the chemical potential of Sn is at most its element's, and wherever it is lower, the vacancy costs less by as much.", "An element's sites are numbered in the order in which the structure lists them.", "The values leave out spin–orbit coupling.", "The remaining notes are on the crystal's structure and ground state.", "r²SCAN can give a metal moments that are too large, or that the real one lacks, and can choose the wrong order.", "r²SCAN's large moments on Mn made several metals' volumes over 5% too large in our tests."], "structure": {"cell": {"a": 4.711, "b": 7.553, "c": 15.347}, "sites": [["La", "2a", 0, 0, 0], ["La", "4j", 0.5, 0, 0.3733], ["Mn", "8l", 0, 0.3156, 0.3273], ["Sn", "4h", 0, 0.1954, 0.5], ["Sn", "4i", 0, 0, 0.2177]], "relaxed_in": "r²SCAN", "starting_structure": "a calculated one from the Open Quantum Materials Database"}, "values": {"formation_energy_with_its_atom_put_in_its_element_eV": 2.92, "the_same_with_no_atom_moved_eV": 2.97, "element_as": "grey Sn (space group Fd-3m)", "change_of_net_moment_muB": 0.0}, "ground_state": {"method": "r²SCAN", "program": "dft", "energy_above_hull_meV_per_atom": 0, "magnetic_order": "antiferromagnetic"}, "notes_on_the_results": {"notes": ["Of the sites that DFT relaxed, the cheapest is Sn1.", "Relaxing moves the nearest atoms: 2 Mn by 0.05 Å inwards; 1 Sn by under 0.01 Å; 2 La by 0.05 Å inwards.", "A learned potential (PET-OMat) gave DFT its first guesses, and found no other low minimum by pushing the atoms around this vacancy. Also relaxed: Sn2, 0.48 eV higher (its largest move is Mn's 0.33 Å and its shortest new contact is Mn–Mn at 3.09 Å). That comparison is only on the relaxation's coarser k-points."]}, "run_times": {"this_property": ["The learned potential PET-OMat, relaxations of a supercell with a vacancy (54 atoms, 2 defect positions): 36 s on 16 vCPUs (AMD EPYC).", "r²SCAN relaxation in a fixed cell, 4 runs (12 k-points, spin-polarised): from 2.2 min (54 atoms, 5 steps) to 2.9 min (54 atoms, 6 steps) on 16 vCPUs (AMD EPYC), summing to 10 min.", "r²SCAN single point, 4 runs (spin-polarised): from 88 s (54 atoms, 12 k-points) to 11 min (54 atoms, 120 k-points) on 16 vCPUs (AMD EPYC), summing to 16 min.", "r²SCAN single point (11 atoms, 60 k-points, spin-polarised): 45 s on 4 vCPUs (Intel Xeon Platinum 8259CL).", "Together these used 7.2 vCPU-hours.", "Its runs, timed or not, include those on the perfect crystal, but not any shared ones behind its element's energy."]}}